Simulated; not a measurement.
{"formula": "Ca2Ir2ZnAl", "space_group": "Ibam", "property": "electric field gradients and quadrupole couplings", "method": {"name": "r²SCAN", "program": "dft", "known_error": "These runs use's own PAW data, which differ from the ground state's."}, "notes": ["The gradients are for atoms at rest. Vzz is the tensor's principal value of largest size. A coupling is the size of eQVzz/h, for the isotope's tabulated quadrupole moment Q (Stone, IAEA, INDC(NDS)-0833, 2021).", "Spin–orbit coupling is left out, which can move the gradients at and beside Ir. In our tests it moved some heavy elements' by next to nothing, and Bi's in Bi₂Se₃ by over half."], "caution": "Some of these results are doubtful; see the notes after them.", "values": {"sites": {"Ca": {"Vzz_1e21_V_per_m2": 0.57, "asymmetry": 0.48, "isotope": "43Ca", "quadrupole_coupling_size_MHz": 0.558, "highest_NQR_line_MHz": 0.117}, "Ir": {"Vzz_1e21_V_per_m2": 3.11, "asymmetry": 0.82, "Vzz_axis": "at 37° to its shortest bond (to Al)", "isotope": "191Ir", "quadrupole_coupling_size_MHz": 61.3, "highest_NQR_line_MHz": 33.9}, "Zn": {"Vzz_1e21_V_per_m2": 1.02, "asymmetry": 0.37, "isotope": "67Zn", "quadrupole_coupling_size_MHz": 3.0, "highest_NQR_line_MHz": 0.875}, "Al": {"Vzz_1e21_V_per_m2": 0.76, "asymmetry": 0.98, "isotope": "27Al", "quadrupole_coupling_size_MHz": 2.7, "highest_NQR_line_MHz": 0.717}}}, "structure": {"cell": {"a": 5.853, "b": 13.933, "c": 5.877}, "sites": [["Ca", "8j", 0.2423, 0.1725, 0], ["Ir", "8j", 0.2349, 0.397, 0], ["Zn", "4a", 0, 0, 0.25], ["Al", "4b", 0.5, 0, 0.25]], "relaxed_in": "r²SCAN", "starting_structure": "a calculated one from the Alexandria database"}, "ground_state": {"method": "r²SCAN", "program": "dft", "energy_above_hull_meV_per_atom": 78, "magnetic_order": "none"}, "notes_on_the_results": {"notes": ["At Ir, a coarser mesh of k-points changes the gradient by 10%.", "By Löwdin's projections in the DFT code, Ir's d orbitals hold 8.47 electrons, and dxy + dx²−y² − (dxz + dyz)/2 − dz² is +0.04, with z along the axis of Vzz. These counts move charge from anions to cations, so they compare only between sites with like neighbours, and to about 0.03 electron. A positive imbalance makes Vzz more positive, but uneven p orbitals, which aren't counted, often outweigh it.", "The gradient at Ir is less sure than the known error says.", "At Ca, Zn and Al, a coarser mesh of k-points may change the gradient by up to a quarter, or by 0.04 × 10²¹ V/m² where it is small.", "Where the asymmetry is near 1, Vzz's sign and axis say little."]}, "run_times": {"this_property": ["r²SCAN single point with electric field gradients (12 atoms, 864 k-points): 37 s on 4 vCPUs (AMD EPYC).", "r²SCAN single point with electric field gradients on a coarser k-mesh as a check (12 atoms, 432 k-points): 69 s on 4 vCPUs (Intel Xeon).", "r²SCAN single point (12 atoms, 432 k-points): 15 s on 16 vCPUs (AMD EPYC).", "Together these used 11 vCPU-minutes."]}}